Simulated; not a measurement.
{"formula": "Ca6Sb2AsP", "space_group": "P2_1/c", "property": "Bader charges", "method": {"name": "r²SCAN+rVV10, with Bader's analysis of the density", "program": "our DFT code", "known_error": "In our tests on over 100 crystals, our DFT code's and VASP's mean charges of an element differed by 0.01 e in the median, and by about 0.3 e at most, in perchlorates, where our DFT code's match a calculation with all the electrons."}, "notes": ["A Bader charge is not an oxidation state: in a salt it's usually smaller, and in an alloy it also counts how the atoms share the space.", "Our own script averages the atoms' charges, and gives any maximum of the density on a bond between two like atoms of a non-metal or metalloid to those atoms.", "The values leave out spin–orbit coupling.", "The remaining notes are on the crystal's structure and ground state.", "The gap in r²SCAN+rVV10 is typically 20 to 30% too narrow, by our tests."], "values": {"mean_charges_e": {"Ca": 1.42, "Sb": -2.11, "As": -2.12, "P": -2.15}, "mean_basin_volumes_Å3": {"Ca": 16.2, "Sb": 62.2, "As": 45.4, "P": 42.5}}, "structure": {"cell": {"a": 7.446, "b": 7.862, "c": 12.933, "beta": 125.13}, "sites": [["Ca", "4e", 0.1357, 0.1926, 0.4413], ["Ca", "4e", 0.251, 0.6976, 0.4402], ["Ca", "4e", 0.3712, 0.0525, 0.2526], ["Sb", "4e", 0.2296, 0.0696, 0.7498], ["As", "2a", 0, 0, 0], ["P", "2d", 0.5, 0, 0.5]], "relaxed_in": "r²SCAN+rVV10", "starting_structure": "a calculated one from the Alexandria database"}, "ground_state": {"method": "r²SCAN+rVV10", "program": "our DFT code", "energy_above_hull_meV_per_atom": 13, "magnetic_order": "none"}, "run_times": {"this_property": ["Our DFT code, r²SCAN+rVV10 single point with Bader charges (20 atoms, 72 k-points): 29 s on 16 vCPUs (AMD EPYC)."]}}